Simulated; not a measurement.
{"molecule": "MnBr(CO)2", "what": "The cross section and rate for the ionisation of bromodicarbonylmanganese by electrons, with its polarisability, in the gas", "formula": "C2BrMnO2", "ligands": {"CO": "carbonyl"}, "about": "Each species is calculated as one molecule in vacuum, in its lowest form found. Molecules are chosen to fill series, and some have never been made.", "series": ["The ions of MBr(CO)2, in the gas", "The ions of Mn(CO)2X, in the gas", "The ions of MnBr(CO)ₙ, in the gas"], "method": {"structure": "The lowest form found of the neutral, a quintet, from starts that the learned potential OrbMol-v2 proposed. It was relaxed in ωB97X-D3(BJ), in PySCF.", "cross_section": "The binary-encounter-Bethe (BEB) model of Kim and Rudd (Phys. Rev. A 50, 3954), a formula with no fitted constant, on the binding and kinetic energies of Hartree–Fock orbitals from PySCF 2.15.1. Those are in def2-TZVP. The level with the largest share (85%) of the orbital that ωB97X-D3(BJ)'s ion lacks is moved to ωB97M-V's vertical ionisation energy, as is any that lies above that, and the others keep Hartree–Fock's energies, which are often too deep. The rates depend strongly on those levels, so they're rougher than the peak. It's the total over all the ions that a collision gives, but leaves out excitation followed by autoionisation. Orbitals of like energies are listed together. Atoms beyond Ne have that basis uncontracted, and SBKJC core potentials, after Huo and Kim (Chem. Phys. Lett. 319, 576). Ionisation from those cores is left out.", "on_G₀W₀'s_levels": "The same sum, on ωB97X-D3(BJ)'s orbitals in that basis, with their binding energies from PySCF's G₀W₀ (density-fitted, by analytic continuation), and with no level moved. Each estimates a band of the photoelectron spectrum, without spin–orbit coupling, though beyond about 20 eV a real band often breaks up into satellites. Levels that DFT puts deeper than 40 eV only keep DFT's energies, and are marked so. A level's make-up is Löwdin's, in the free atoms' orbitals. Each spin has levels of its own, which only roughly stand for the ion's multiplets.", "dipole_and_polarisability": "ωB97M-V without its VV10 term, in PySCF, with all electrons in x2c-TZVPPall and diffuse functions. The polarisability is the electronic part alone, from the dipole in small static fields."}, "checks_against_measurements": ["On 1 measured peak cross section of a transition metal's compound, BEB on Hartree–Fock's levels is off by 0.30 Å² (2.0%), but that is too few to judge. BEB on G₀W₀'s levels is off by 9.7%.", "The rates, and the cross sections away from the peak, aren't checked.", "On 23 measured first photoelectron bands of transition metals' compounds (mostly closed shells), G₀W₀ is off by a mean of 0.25 eV (2.6%) and at most 0.7 eV, which passes the limit of 5% that was set beforehand. Their deeper levels aren't checked.", "On 16 measured polarisabilities (of hydrides, halides, three metallocenes and OsO4), ωB97M-V is off by a mean of 0.31 Å³ (3.6%), which passes the limit of 6% that was set beforehand, as do its trends. It had no case like this one, so this counts as unchecked."], "doubts": ["Some of these results are doubtful; see the notes after them."], "vertical_ionisation_energy_eV": {"ωB97M-V": 7.48, "PBE0-D3(BJ)": 7.63, "r²SCAN-D4": 7.78, "B2GP-PLYP-D3(BJ)": 7.2, "CCSD(T)": 7.21}, "Hartree–Fock_orbitals_[binding_eV,kinetic_eV,electrons]": [[6.7, 41.2, 1, "moved to the ionisation energy"], [10.4, 28.0, 1], [10.5, 20.9, 1], [10.6, 17.2, 2], [11.3, 28.4, 1], [11.8, 20.7, 1], [14.4, 101.4, 1], [16.4, 119.4, 1], [17.0, 123.7, 2], [17.2, 117.8, 1], [17.3, 51.6, 2], [17.7, 52.5, 2], [18.0, 94.9, 2], [18.0, 105.5, 1], [18.6, 47.6, 1], [18.8, 54.1, 2], [19.1, 83.1, 1], [19.5, 110.1, 1], [22.4, 70.3, 3], [22.8, 66.6, 1], [26.7, 14.1, 2], [41.6, 78.1, 4], [61.3, 91.7, 3], [75.4, 94.5, 3], [100.2, 50.2, 1], [111.9, 51.1, 1], [309.8, 436.1, 4], [562.6, 794.4, 4]], "BEB_cross_section_Å²": {"8 eV": 0.0569, "10 eV": 0.285, "12 eV": 0.96, "15 eV": 2.39, "20 eV": 4.53, "30 eV": 8.05, "50 eV": 11.1, "70 eV": 11.9, "100 eV": 11.8, "200 eV": 9.79, "500 eV": 6.04, "1000 eV": 3.76}, "its_peak": {"eV": 80, "Å²": 11.9}, "BEB_rate_coefficient_for_Maxwellian_electrons_m³_per_s": {"kT = 2 eV": {"value": 5.2e-16, "with_the_methods'_highest_and_lowest_ionisation_energies": [4.7e-16, 5.8e-16]}, "kT = 3 eV": {"value": 3.3e-15, "with_the_methods'_highest_and_lowest_ionisation_energies": [3.1e-15, 3.5e-15]}, "kT = 5 eV": {"value": 1.8e-14, "with_the_methods'_highest_and_lowest_ionisation_energies": [1.8e-14, 1.9e-14]}, "kT = 10 eV": {"value": 8.5e-14, "with_the_methods'_highest_and_lowest_ionisation_energies": [8.4e-14, 8.6e-14]}}, "on_G₀W₀'s_levels": {"G₀W₀_levels_[binding_eV,kinetic_eV,electrons,make-up]": [[7.1, 76.2, 1, "45% Mn 3d, 29% C 2p"], [8.8, 75.7, 1, "65% Br 4p, 25% Mn 3d"], [9.6, 34.1, 1, "90% Br 4p"], [9.6, 71.2, 1, "51% Br 4p, 32% Mn 3d"], [9.9, 18.5, 2, "96% Br 4p"], [10.7, 92.0, 1, "45% Mn 3d, 35% Br 4p"], [10.8, 26.5, 1, "85% Br 4p"], [11.2, 135.2, 1, "78% Mn 3d"], [11.5, 163.8, 1, "96% Mn 3d"], [11.6, 119.2, 1, "69% Mn 3d, 24% Br 4p"], [11.7, 146.8, 1, "89% Mn 3d"], [15.4, 51.4, 1, "41% C 2s, 30% C 2p"], [15.8, 69.2, 1, "28% C 2s, 26% Mn 3d"], [16.4, 47.8, 1, "29% C 2p, 28% O 2p"], [16.6, 53.6, 3, "53% O 2p, 29% C 2p"], [16.9, 54.6, 6, "67% O 2p, 29% C 2p"], [19.9, 69.6, 4, "53% O 2p"], [22.5, 14.1, 2, "94% Br 4s"], [35.9, 79.4, 4, "58% O 2s"], [55.7, 91.9, 3, "99% Mn 3p", "DFT's"], [61.3, 93.8, 3, "99% Mn 3p", "DFT's"], [88.5, 50.1, 1, "98% Mn 3s", "DFT's"], [93.7, 50.8, 1, "98% Mn 3s", "DFT's"], [283.7, 435.4, 4, "99% C 1s", "DFT's"], [526.3, 793.7, 4, "100% O 1s", "DFT's"]], "BEB_cross_section_Å²": {"8 eV": 0.0661, "10 eV": 0.346, "12 eV": 1.33, "15 eV": 2.92, "20 eV": 5.5, "30 eV": 9.6, "50 eV": 13.1, "70 eV": 14.0, "100 eV": 14.0, "200 eV": 11.6, "500 eV": 7.2, "1000 eV": 4.47}, "its_peak": {"eV": 82, "Å²": 14.1}, "BEB_rate_coefficient_for_Maxwellian_electrons_m³_per_s": {"kT = 2 eV": 6.6e-16, "kT = 3 eV": 4.2e-15, "kT = 5 eV": 2.2e-14, "kT = 10 eV": 1e-13}, "agreement": "Its first level, at 7.13 eV, is 5% below ωB97M-V's vertical ionisation energy. Its peak is 18% above that on Hartree–Fock's levels, and its rate at kT = 3 eV is 25% above theirs."}, "in_ωB97M-V": {"dipole_moment_D": 4.17, "mean_polarisability_Å³": 14.0}, "atoms_in_ωB97X-D3(BJ)_Å": "Mn 0.000 0.000 0.000; Br 0.585 -2.260 0.123; C -1.787 0.927 0.248; O -2.788 1.440 0.386; C 1.134 1.642 -0.384; O 1.768 2.556 -0.601", "notes_on_the_results": {"doubts": ["In the reference determinant of B2GP-PLYP-D3(BJ), MnBr(CO)2 is a mixture of spins (⟨S²⟩ is 6.58, against 6.00 for a pure quintet), which makes B2GP-PLYP-D3(BJ) less sure."]}, "run_times": ["ωB97X-D3(BJ) relaxations of a neutral species, with its vibrations, and its single points in four functionals and with spin–orbit coupling, and its ions at that structure, its Hartree–Fock orbitals and its dipole in small fields, in PySCF (6 atoms): 3,167 s on 4 vCPUs (Intel Xeon).", "ωB97X-D3(BJ) single points of a neutral and its cation, with the neutral's Hartree–Fock orbitals and G0W0 levels, in PySCF (6 atoms): 182 s on 4 vCPUs (AMD EPYC)."]}